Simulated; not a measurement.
{"film": "amorphous In–Zn oxide (In:Zn = 1:2)", "defect": "one H in an oxygen vacancy", "method": "Plane-wave PAW DFT in VASP 6.6.1, with the potentials In_d, Ga_d_GW, Zn, O and H, at 450 eV, in a periodic amorphous cell of about 72 metal atoms, made self-consistent at the one k-point (¼, ¼, ¼). Each run begins with a rough one in PBEsol, which in a charged cell gives a BRMIX warning, as it starts from neutral atoms. Every run is a single point at a structure that r²SCAN relaxed in our DFT code, in a cell that a learned potential had quenched. A defect's structure is a minimum from a search about one site. It needn't be the lowest there, nor its charge the stable one. The cell has one defect for about 100 O, and a uniform background cancels any charge. Its O are matched to the perfect film's by the least movement, which also names any vacant site, and a distance from the defect is from the nearest of that site and its H. r²SCAN and LAK are meta-GGAs, and HSE06 is a screened hybrid. A shift is a core electron's binding energy, as XPS sees it, less its element's mean in the perfect cell. An initial-state shift has no hole, and is that of the depth of r²SCAN's 1s level, for the metals too. A shift with the hole comes from the cost in total energy of taking an electron from one atom's O 1s, In 3d, Ga 2p or Zn 2p shell and out of the cell, while the valence electrons relax, without spin, and the atoms and the other core electrons are held. That cost less the 1s level's depth is set against its mean over eight O, or two atoms of that metal, drawn at random from the perfect cell, and the difference is added to the initial-state shift. A defect's cell is aligned with the perfect one on the levels of the half of the atoms that lie furthest from the defect. The atoms described are any hydroxyl's O, the nearest metal to any H on metal and, where electrons are trapped, the nearby metal or pair of metals whose spheres gain most s electrons in r²SCAN. Beside an H, those must also match the metals that hold the electrons in our DFT code. If that leaves no O or no metal, the most changed one is added, which is that within 4 Å whose 1s level the defect moves most, up or down. In, Ga and Zn count as bonded to O within 2.65, 2.35 and 2.5 Å, and to H within 2.45, 2.2 and 2.25, and H to O within 1.3.", "film's_making": "The film is modelled by 7 cubic, periodic and stoichiometric cells of 156 atoms, with no surface and no hydrogen of their own. A learned potential cooled each from a melt, at 10 K/ps from 1,900 to 700 K, at no pressure. 1 more of this film's cells was dropped for beginning to crystallise. r²SCAN relaxed the cells to zero pressure, though a cube keeps a shear stress of about 1 GPa, and aged them: it put a vacancy (neutral, and +2) or a proton at each O, or a hydride beside each metal atom, relaxed, undid that and relaxed again, and kept any form that was over 0.04 eV lower with no O–O or metal–metal bond. A wider search can still find lower ones. A sputtered or ALD film isn't made so, and its structure may differ.", "known_errors": "An initial-state shift can have the wrong sign beside a defect: in our first 450 or so defects, r²SCAN's hole added 0.4 to 1.0 eV at a hydroxyl, and took 0.3 to 1.0 eV from a metal with trapped electrons, 0.2 ± 0.1 from a hydride's metal and 0.1 ± 0.2 from an O beside a vacancy. Beside a charged defect that was alone, with no free carriers, the shifts would be roughly 0.2 eV higher for each positive charge and lower for each negative one, which can be 100% of them, and that isn't added. The few drawn atoms leave the zero of the shifts with a hole unsure by about 0.04 eV, or 8% of a shift of 0.5 eV. In five defects' cells, a cutoff of 600 eV or four k-points moved r²SCAN's shifts by at most 0.01 eV, or 2% of their mean size. Between gases, such shifts were within about 5% of those of PySCF with all electrons, though each metal had only two or three gases. No larger cell was tried, and no second code has repeated a film.", "lab_check": "Against hydroxyls' measured O 1s shifts in eight crystalline hydroxides and oxyhydroxides, r²SCAN's were 14% (0.16 eV) off on average, mostly too small, which passes our bar of 25%. LAK's and HSE06's were 12% off. In amorphous InGaZnO₄, ZnGa₂O₄ and ZnAl₂O₄, seven separations of O 1s from a metal's line, less the same in that metal's own oxide, were 92% (0.23 eV) off in r²SCAN, which misses that bar, though the sources themselves scatter by 0.1 to 0.3 eV. The shifts of metal–metal bonds in GaSe and InSe had the right sign and were 33% too small, but are too few for a test. No shift at a vacancy or a hydride was checked.", "series": "XPS shifts: single H atoms in oxygen vacancies in amorphous In–Zn oxide (In:Zn = 1:2)", "cell": {"name": "cell 5, site 127", "atoms_with_no_defect": "In24 Zn48 O84", "side_Å": 12.48, "film's_density_g/cm³": 6.17}, "charge": "+1", "hydrogen_is": "H on metal", "metals_about_the_vacant_site_in_the_perfect_film": "Zn4", "atoms_within_4_Å_of_the_defect_or_described_below,_by_their_numbers_in_this_cell,_xyz_in_Å": "the vacant site: 0.02 -0.22 -0.08; H 155: 0.00 0.00 0.00; Zn 69: 1.18 1.37 -0.08; Zn 28: -1.12 0.59 -1.32; Zn 34: -0.70 -0.68 1.58; Zn 67: 0.30 -2.15 -1.57; O 129: -1.31 -1.21 -2.08; O 97: -0.56 1.07 2.43; O 91: 2.16 -1.45 -1.58; O 143: 0.06 2.90 0.26; O 102: -2.47 1.62 -0.51; O 151: 2.37 1.31 1.51; O 110: 0.16 -2.34 2.25; O 123: 2.32 1.56 -1.64; O 94: -0.60 1.40 -3.05; Zn 61: 3.18 -0.44 1.35; In 10: -1.77 2.60 1.48; O 106: -2.50 -1.51 2.07; O 93: 0.72 -3.70 -0.41; Zn 57: 1.11 2.10 2.85; Zn 66: 3.64 0.06 -1.56; O 107: 3.00 -2.35 1.39", "atoms": [{"line": "O 1s of atom 129", "is": "the most changed O within 4 Å", "neighbours_(and_how_many_O_each_metal_has)": "Zn at 1.94 Å (4 O), Zn at 1.96 Å (3 O), In at 2.26 Å (5 O), In at 2.32 Å (6 O)", "from_the_defect_Å": 2.61, "in_the_perfect_film": "Zn at 1.99 Å (4 O), Zn at 2.05 Å (4 O), In at 2.26 Å (6 O), In at 2.26 Å (5 O)", "moved_from_there_Å": 0.23, "initial-state_shift_in_r²SCAN_eV": 0.21, "of_which_the_change_from_the_perfect_film_eV": 0.17, "shift_with_the_hole_eV": {"r²SCAN": 0.18, "LAK": 0.18, "HSE06": 0.2}}, {"line": "Zn 2p of atom 69", "is": "the nearest metal to an H on metal", "neighbours": "O at 1.94, 1.94 and 1.98 Å; H at 1.81 Å; nearest metal Zn at 2.73 Å", "from_the_defect_Å": 1.81, "in_the_perfect_film": "O at 1.95, 1.96, 1.96 and 2.01 Å; nearest metal Zn at 2.86 Å", "moved_from_there_Å": 0.03, "initial-state_shift_in_r²SCAN_eV": 0.83, "of_which_the_change_from_the_perfect_film_eV": 0.91, "shift_with_the_hole_eV": {"r²SCAN": 0.47, "LAK": 0.46, "HSE06": 0.49}}], "other_atoms_within_4_Å": {"columns": "the atom (and its neighbours), its distance from the defect in Å, its initial-state shift in r²SCAN, and the change in that from the perfect film, in eV", "rows": ["Zn 28 (3 O and 1 H, was 4 O) 1.83 0.81 0.68", "Zn 34 (3 O and 1 H, was 4 O) 1.86 1.02 0.95", "Zn 67 (4 O) 2.46 0.08 0.20", "O 97 (In2Zn2) 2.71 0.21 0.17", "O 91 (InZn3) 2.89 -0.32 -0.01", "O 143 (InZn3) 2.92 0.04 0.10", "O 102 (InZn3) 3.00 0.33 0.08", "O 151 (Zn4) 3.10 0.73 0.15", "O 110 (In2Zn2) 3.15 0.23 0.14", "O 123 (In2Zn2) 3.24 0.24 0.06", "O 94 (In3Zn) 3.41 0.40 0.09", "Zn 61 (4 O) 3.47 0.25 0.00", "In 10 (6 O) 3.47 0.05 0.00", "O 106 (InZn3) 3.55 -0.03 0.09", "O 93 (InZn3) 3.56 0.16 -0.06", "Zn 57 (4 O) 3.71 0.48 0.10", "Zn 66 (4 O) 3.92 -0.25 -0.04", "O 107 (In3Zn) 3.94 -0.03 0.04"]}, "initial-state_shifts_in_r²SCAN_of_the_cell's_83_O": {"mean_change_from_the_perfect_film_of_the_12_within_4_Å_eV": 0.09, "greatest_eV": {"here": 0.85, "at_the_same_sites_in_the_perfect_film": 0.74}, "number_over_+0.8_eV": {"here": 1, "at_the_same_sites_in_the_perfect_film": 0}}, "rough_addition_to_the_shifts_beside_the_defect_if_it_were_alone,_with_no_background_or_free_carriers,_as_a_point_charge_in_the_film's_calculated_static_permittivity_eV": 0.19, "mean_seconds_for_one_hole_on_16_vCPUs,_with_the_last_two_starting_from_r²SCAN's_orbitals": {"the start in PBEsol": 280, "r²SCAN": 643, "LAK": 784, "HSE06": 2214}, "run_times": ["r²SCAN ground state, with core levels and field gradients, in VASP, 2 runs (156 atoms): 557 to 573 s each on 16 vCPUs (AMD EPYC).", "single points with a core hole in r²SCAN, then LAK, then HSE06, in VASP, 2 runs (156 atoms): 2,373 to 5,471 s each on 16 vCPUs (Intel Xeon).", "LAK ground state, with core levels and field gradients, in VASP (156 atoms): 623 s on 16 vCPUs (AMD EPYC).", "HSE06 ground state, with core levels and field gradients, in VASP (156 atoms): 2,535 s on 16 vCPUs (Intel Xeon)."]}